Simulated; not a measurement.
{"step": "Si3H8* → SiH3SiH2* + SiH3*", "face": "tetragonal MoSi₂(112)", "about": "Part of a network of reactions for the thermal atomic layer deposition of MoSi2 on itself. The slab was cut from the crystal at rev-vdW-DF2's lattice (a = 3.215, c = 7.867 Å), and is 8.3 Å thick, with its lowest 57% of atoms held and Si outermost. In rev-vdW-DF2 it had the lowest surface energy of 19 endings of 9 low-index faces that aren't polar, each in its smallest cell, at chemical potentials midway between those of the film's equilibria with its two neighbouring solids. In rev-vdW-DF2's tests of this slab with Cl, CO and an adatom, a finer k-mesh than the energies' moved an energy of adsorption by up to 0.02 eV (1.8%), a wider cell (where the site was the same) by 0.03 eV (2.3%), and more held layers by 0.09 eV (7.4%), where the percentages are of those energies' mean size. Its outer atoms shift off their symmetric places, in patterns that lie within 0.02 eV a cell of one another. The film is taken to be this form of the crystal, though it may grow in another, or be amorphous.", "method": "Plane-wave PAW DFT in our DFT code. rev-vdW-DF2 made the structures and vibrations, from starts that learned potentials proposed, and r²SCAN+rVV10, optB88-vdW and RPBE are single points on those structures. optB88-vdW is close kin to rev-vdW-DF2, so their agreement shows little, and RPBE has no dispersion, so it binds large fragments too weakly. A star marks what is adsorbed. Each fragment is alone in its cell on a clean face, where a film that grows is crowded and rough. Energies are electronic, with no zero-point energy unless they say so. The slab is Mo24Si60, with its lowest 48 atoms held, in a cell of 1.24 nm² by 25 Å, with a dipole correction. Its k-mesh is 2×2 shifted for structures and 3×3 for energies, which are extrapolated from a Gaussian smearing of 0.2 eV. Each energy had a search for lower electronic states. rev-vdW-DF2's also tested for a magnet, and the other methods have spin only where it found one. Wavenumbers are with the slab held still, so by the reduced mass the stretch of a bond to one of its atoms is too low, by up to about half where that atom is much the lighter. Reactants and products are each at their lowest found, and apart, from runs that aren't among those timed here. For a metal complex that any cycle doses, a whole silane, H2, O2, O3 and N2O, that is only among the forms in which it lands from the gas. Free molecules and solids were relaxed in rev-vdW-DF2 too, in cells and meshes of their own, and each method has one cutoff for them and the slab. Atoms count as bonded within 1.22 times the sum of their covalent radii plus 0.1 Å, and hollows of different stacking aren't told apart.", "search": "The learned potential PET-MAD began 18 scans and 40 guesses with the bonds half made, and refined the lowest, which it also tried at 24 other places. Another learned potential climbed from 32 copies of the lowest tops. DFT tried 3 of the lowest paths, and a lower one may exist. Moves between sites and conformers are taken to be faster than the step. One calculator jumped between all these structures, which is the likely cause of any warning on its trajectory's energy.", "known_errors": ["Against 15 barriers of small molecules on Ru, Rh, Ir and NiAl, derived from measurements (three are those of functionals that match molecular beams, one of them RPBE), the mean absolute error was 0.41 eV (46% of the mean size) in rev-vdW-DF2, 0.50 (55%) in r²SCAN+rVV10, 0.35 (39%) in optB88-vdW and 0.16 (18%) in RPBE. On average rev-vdW-DF2 put the 7 from the gas 0.56 eV (77%) too low, the 5 splittings on the surface 0.29 eV (31%) too low and the 3 recombinations 0.28 eV (22%) too high. In rev-vdW-DF2, 29 differences between them of over 0.2 eV (0.87 on average) were 58% off, and 86% had the right sign. So rev-vdW-DF2 missed our pass mark (0.2 eV and 25%, with differences under 50% off and 85% right in sign). RPBE met it. Trends between faces are barely tested. No measured case had a halogen, a precursor or a large ligand, or was on Mo or a silicide.", "A random 162 steps were searched again on PET-MAD alone, about three times as hard and from another seed. In rev-vdW-DF2 its top was over 0.1 eV lower (about 14% of a typical barrier) in 24, and that much higher in 11. Only 10 of the lower ones were converged saddles that lead to the products, and those were at most 0.5 eV lower.", "As a test of the program alone, VASP made r²SCAN+rVV10 single points on the same structures for 1099 steps of smaller fragments without spin. Its barriers differed from our DFT code's by a mean 0.004 eV (0.6% of their mean size), and by at most 0.03."], "outcome": "The top is a saddle that was converged on DFT's forces, with a negative curvature along its mode. DFT relaxations from its two sides gave the structures before and after it. Those could stop at 0.05 eV/Å, so either may be a shelf and no true minimum.", "top_above_the_reactants_eV": {"rev-vdW-DF2": 0.53, "r²SCAN+rVV10": 0.5, "optB88-vdW": 0.63, "RPBE": 0.76, "range": "0.26 eV, 43% of their mean size (0.13 eV without RPBE)"}, "top_above_the_free_molecule_eV": {"rev-vdW-DF2": -0.02, "r²SCAN+rVV10": -0.03, "optB88-vdW": -0.01, "RPBE": 1.03, "range": "1.06 eV, 389% of their mean size (0.02 eV without RPBE)", "signs": "too near zero to tell"}, "reaction_energy_eV": {"rev-vdW-DF2": -1.31, "r²SCAN+rVV10": -1.47, "optB88-vdW": -1.29, "RPBE": -1.36, "range": "0.18 eV, 13% of their mean size (0.18 eV without RPBE)", "signs": "agree"}, "rates": {"about": "By transition-state theory, at kT/h over the highest in free energy of the top and the two sides, with no tunnelling, diffusion or count of equivalent paths. Where two fragments meet, a constant is per site, and is to be multiplied by both coverages. The adsorbate's atoms vibrate harmonically on a rigid slab, with imaginary modes and those under 50 cm⁻¹ raised to that, which understates the entropy of what is loosely bound.", "°C": [200, 300, 400], "forward": {"rev-vdW-DF2_zero_point_change_to_the_top_eV": -0.03, "rev-vdW-DF2_prefactor_over_the_top_at_300_°C_per_s": "8.1e+11", "log10_rate_constant_per_s": {"rev-vdW-DF2": [6.6, 7.5, 8.2], "r²SCAN+rVV10": [6.9, 7.8, 8.4], "optB88-vdW": [5.5, 6.6, 7.4], "RPBE": [4.2, 5.5, 6.5], "range": [2.7, 2.3, 1.9], "range_without_RPBE": [1.4, 1.2, 1.0]}}, "backward": {"rev-vdW-DF2_zero_point_change_to_the_top_eV": -0.03, "rev-vdW-DF2_prefactor_over_the_top_at_300_°C_per_s": "1.2e+12", "log10_rate_constant_per_s": {"rev-vdW-DF2": [-7.2, -3.9, -1.5], "r²SCAN+rVV10": [-8.6, -5.0, -2.4], "optB88-vdW": [-8.2, -4.6, -2.1], "RPBE": [-10.2, -6.3, -3.5], "range": [3.0, 2.4, 2.0], "range_without_RPBE": [1.4, 1.1, 0.9]}}, "from_the_gas": {"about": "Of an ideal gas that is trapped at every collision, and then either leaves or takes this step, on 15 sites a nm².", "collisions_per_site_and_s_at_10_Pa": [8400.0, 7600.0, 7000.0], "log10_chance_per_collision": {"rev-vdW-DF2": [-4.6, -4.5, -4.4], "r²SCAN+rVV10": [-4.5, -4.4, -4.3], "optB88-vdW": [-4.7, -4.5, -4.4], "RPBE": [-15.8, -13.7, -12.2], "range": [11.3, 9.3, 7.9], "range_without_RPBE": [0.2, 0.1, 0.1]}}}, "in_rev-vdW-DF2": {"apart": {"Si3H8*": "no bond to the slab", "SiH3SiH2*": "Si to 1 Si", "SiH3*": "Si to 1 Si"}, "along_the_path": {"before": {"eV_against_the_top_on_the_structures_mesh": -0.57, "parting_Si1–Si5_Å": 2.35, "bonded": "no bond to the slab"}, "top": {"eV_against_the_top_on_the_structures_mesh": 0.0, "parting_Si1–Si5_Å": 2.58, "bonded": "Si to 1 Si (×2)"}, "after": {"eV_against_the_top_on_the_structures_mesh": -0.96, "parting_Si1–Si5_Å": 3.77, "bonded": "Si to 1 Si; Si to 2 Si"}}, "at_the_top": {"bonds_to_the_slab_Å": {"Si1–Si(s)": [2.57], "Si5–Si(s)": [2.87]}, "own_bonds_Å": {"Si1–H2": 1.49, "Si1–H3": 1.5, "Si1–H4": 1.51, "Si1–Si5": 2.58, "Si5–H6": 1.5, "Si5–H7": 1.51, "Si5–Si8": 2.35, "Si8–H9": 1.5, "Si8–H10": 1.49, "Si8–H11": 1.49}, "bader_charge_e": 0.01, "bader_charges_e": {"Si1": 1.89, "Si5": 1.18, "Si8": 2.02}, "work_function_eV": {"clean": 4.58, "with_it": 4.43}, "largest_move_of_a_slab_atom_Å": 0.17, "wavenumbers_cm-1": "167i 44 44 69 80 94 123 146 239 277 382 410 434 453 471 496 566 630 808 820 851 886 904 907 926 2007 2051 2078 2091 2131 2144 2149 2155", "structure_Å": "Si1 0.00 0.00 2.42; H2 1.16 0.83 2.86; H3 -0.74 -0.58 3.59; H4 -1.00 0.91 1.75; Si5 1.39 -2.18 2.45; H6 2.74 -2.28 1.81; H7 1.66 -1.59 3.81; Si8 0.23 -4.17 2.91; H9 -0.55 -3.93 4.17; H10 -0.72 -4.59 1.84; H11 1.22 -5.26 3.16; Si(s) 0.33 -0.97 0.07"}}, "notes": ["Si3H8* is taken as it lands from the gas, with no full bond from its Si to the slab. A form with one may be much lower, and may be the one in which it lands on another face.", "In RPBE the reactant lies above the free molecule at this structure, so that method's rates here mean little."], "run_times": ["a search for a fragment's poses with the learned potential PET-MAD (95 atoms): 628 s on 16 vCPUs (AMD EPYC).", "a search for a step's saddles with the learned potential PET-MAD (95 atoms): 2,230 s on 16 vCPUs (Intel Xeon).", "rev-vdW-DF2 search for a saddle and its ends in our DFT code, with the learned potential PET-MAD choosing the steps, 2 runs (95 atoms): 780 to 882 s each on 16 vCPUs (AMD EPYC).", "rev-vdW-DF2 relaxation of a slab in our DFT code (84 atoms): 23 s on 16 vCPUs (AMD EPYC).", "rev-vdW-DF2 single point on a slab in our DFT code, with a search for lower electronic states, 3 runs (84 to 95 atoms): 16 to 267 s each on 16 vCPUs (AMD EPYC).", "r²SCAN+rVV10 single point on a slab in our DFT code, with a search for lower electronic states, 2 runs (84 to 95 atoms): 92 to 149 s each on 16 vCPUs (AMD EPYC).", "optB88-vdW single point on a slab in our DFT code, with a search for lower electronic states, 2 runs (84 to 95 atoms): 29 to 49 s each on 16 vCPUs (AMD EPYC).", "RPBE single point on a slab in our DFT code, with a search for lower electronic states, 2 runs (84 to 95 atoms): 41 to 47 s each on 16 vCPUs (AMD EPYC).", "searches for saddles and their ends with a learned potential, and not DFT (95 atoms): 31 s on one shared H100.", "rev-vdW-DF2 force constants of an adsorbate by finite differences in our DFT code, 2 runs (95 atoms): 436 to 557 s each on 16 vCPUs (AMD EPYC)."]}